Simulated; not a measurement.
{"formula": "CaCo2P2", "space_group": "I4/mmm", "property": "core-level shift in X-ray photoemission", "of": {"line": "P 2p", "reference": "CoP, in space group 62"}, "method": {"name": "r²SCAN without spin–orbit coupling, with a core electron lifted to the Fermi level on one atom in a supercell of 40 atoms, and the valence electrons relaxed (ΔSCF). Our own script subtracts the reference crystal's result", "program": "VASP 6.6.1", "known_error": "Our only tests on magnets were ten lines of Fe, Co, Ni, NiO, Co₃Sn₂S₂, CuBi₂O₄ and VN (to which r²SCAN gives moments), of which divalent Cu's lay 1.5 eV below the measured one, and the others from 0.7 below to 0.4 above, while in ionic oxides without moments most lines were about 1 eV too high."}, "notes": ["The spins were started in the crystal's ferromagnetic order. The reference, CoP, is calculated with no moments allowed, so any shift includes what the moments themselves do.", "A positive shift is a higher binding energy than the reference's. The initial-state part is from the level's depth in the ground state, and the screening part is positive where the hole is screened less well than in the reference. Satellites, vibrations and surfaces are left out.", "The level's depth is from the crystal's own cell, and the screening part from two runs of the supercell with the same settings, with the hole and without. There the hole's atom is a species of its own, and the others may have softer PAW files.", "The reference was calculated at its measured structure.", "The remaining notes are on the crystal's structure and ground state.", "r²SCAN can give a metal moments that are too large, or that the real one lacks, and can choose the wrong order."], "values": {"binding_energy_from_the_fermi_level_eV": 128.93, "binding_energy_shift_eV": -0.57, "initial_state_part_eV": -0.7, "screening_part_eV": 0.12, "counted_from": "the Fermi level", "reference_counted_from": "the Fermi level"}, "structure": {"cell": {"a": 3.84, "c": 9.527}, "sites": [["Ca", "2a", 0, 0, 0], ["Co", "4d", 0, 0.5, 0.25], ["P", "4e", 0, 0, 0.366]], "relaxed_in": "r²SCAN", "starting_structure": "a calculated one from the Materials Project"}, "ground_state": {"method": "r²SCAN", "program": "our DFT code", "energy_above_hull_meV_per_atom": 0, "magnetic_order": "ferromagnetic"}, "run_times": {"this_property": ["VASP, r²SCAN ground state with its core levels, 2 runs: 2.0 min (8 atoms, 924 k-points) and 2.2 min (5 atoms, 1,600 k-points, spin-polarised) on 16 vCPUs (AMD EPYC).", "VASP, r²SCAN ΔSCF core-level binding energy from a ground state and a core-hole run, 2 runs: 9.3 min (40 atoms, 75 k-points, spin-polarised) and 20 min (64 atoms, 3×3×3 k-mesh) on 16 vCPUs (Intel Xeon).", "Together these used 8.9 vCPU-hours.", "Its runs, timed or not, include those on its reference."]}}